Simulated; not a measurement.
{"formula": "K3CdB5O10", "space_group": "P2_1/c", "property": "formation and cohesive energy", "units": {"formation energy": "eV per atom", "cohesive energy": "eV per atom"}, "notes": ["The measured volume is a single paper's, mostly at room temperature, and other papers' can differ from it by 1 or 2%.", "These energies are for 0 K, without zero-point motion, and without spin–orbit coupling unless their method names it.", "The starting structure is a measured one from the Crystallography Open Database, with 76 atoms in the primitive cell.", "A method without structure_from relaxed the crystal itself. Its time sums all of its runs on this crystal, with any search of magnetic orders. A method with structure_from starts from that ground state, whose runs its time leaves out, and so does one with relaxed_again_from, which then relaxes the crystal by its own method. Runs on elements and free atoms, which many crystals share, are mostly left out too. Machines differ, so like runs' times can differ severalfold. K-points are counted before symmetry."], "caution": "Some of these results are doubtful; see the notes after them.", "calculated": {"the local density approximation": [{"method": "LDA", "program": "our DFT code", "notes": ["Its PAW files were made for PBE, and in tests two programs' LDA formation energies typically differed by 0.01 eV per atom, and by 0.02 in oxides."], "caution": "Some of these results are doubtful; see the notes after them.", "values": {"formation energy": -2.497}, "volume_above_measured_percent": -8.0, "vCPU_hours": 0.86, "longest_run": "Our DFT code, LDA single point (76 atoms, 12 k-points, spin-polarised): 47 s on 16 vCPUs (AMD EPYC)"}], "GGAs": [{"method": "BLYP", "program": "our DFT code", "caution": "Some of these results are doubtful; see the notes after them.", "values": {"formation energy": -2.363}, "volume_above_measured_percent": 12.7, "vCPU_hours": 0.95, "longest_run": "Our DFT code, BLYP single point with band energies (76 atoms, 10 k-points, bands at 15 k-points): 50 s on 16 vCPUs (Intel Xeon)"}, {"method": "PBE", "program": "VASP 6.6.1", "caution": "Some of these results are doubtful; see the notes after them.", "values": {"formation energy": -2.243}, "volume_above_measured_percent": 9.0}, {"method": "PBE", "program": "our DFT code", "caution": "Some of these results are doubtful; see the notes after them.", "values": {"formation energy": -2.242}, "volume_above_measured_percent": 9.0, "vCPU_hours": 0.64, "longest_run": "Our DFT code, PBE single point with band energies (76 atoms, 10 k-points, bands at 43 k-points): 38 s on 16 vCPUs (AMD EPYC)"}, {"method": "PBEsol", "program": "our DFT code", "caution": "Some of these results are doubtful; see the notes after them.", "values": {"formation energy": -2.282}, "volume_above_measured_percent": 3.5, "vCPU_hours": 0.68, "longest_run": "Our DFT code, PBEsol single point with band energies (76 atoms, 10 k-points, bands at 15 k-points): 41 s on 16 vCPUs (Intel Xeon)"}, {"method": "PBEsol", "program": "VASP 6.6.1", "caution": "Some of these results are doubtful; see the notes after them.", "values": {"formation energy": -2.285}, "volume_above_measured_percent": 3.5}, {"method": "revPBE", "program": "our DFT code", "caution": "Some of these results are doubtful; see the notes after them.", "values": {"formation energy": -2.141}, "volume_above_measured_percent": 14.8, "vCPU_hours": 0.86, "longest_run": "Our DFT code, revPBE single point with band energies (76 atoms, 10 k-points, bands at 55 k-points): 46 s on 16 vCPUs (AMD EPYC)"}, {"method": "RPBE", "program": "our DFT code", "caution": "Some of these results are doubtful; see the notes after them.", "values": {"formation energy": -2.138}, "volume_above_measured_percent": 15.7, "vCPU_hours": 1.1, "longest_run": "Our DFT code, RPBE single point with band energies (76 atoms, 10 k-points, bands at 55 k-points): 66 s on 16 vCPUs (AMD EPYC)"}], "GGAs with dispersion forces": [{"method": "BEEF-vdW", "program": "VASP 6.6.1", "values": {"formation energy": -2.253}, "volume_above_measured_percent": 7.9}, {"method": "optB86b-vdW", "program": "VASP 6.6.1", "values": {"formation energy": -2.351}, "volume_above_measured_percent": -2.4}, {"method": "optB88-vdW", "program": "VASP 6.6.1", "values": {"formation energy": -2.427}, "volume_above_measured_percent": -2.0}, {"method": "PBE+D3", "program": "our DFT code", "values": {"formation energy": -2.268}, "volume_above_measured_percent": 2.1, "vCPU_hours": 0.72, "longest_run": "Our DFT code, PBE+D3 single point with band energies (76 atoms, 10 k-points, bands at 43 k-points): 34 s on 16 vCPUs (AMD EPYC)"}, {"method": "rev-vdW-DF2", "program": "VASP 6.6.1", "values": {"formation energy": -2.343}, "volume_above_measured_percent": -0.4}, {"method": "revPBE+D3", "program": "our DFT code", "values": {"formation energy": -2.189}, "volume_above_measured_percent": 2.5, "vCPU_hours": 1.0, "longest_run": "Our DFT code, revPBE+D3 single point with band energies (76 atoms, 10 k-points, bands at 43 k-points): 1.8 min on 16 vCPUs (AMD EPYC)"}, {"method": "rVV10", "program": "VASP 6.6.1", "values": {"formation energy": -2.356}, "volume_above_measured_percent": -1.2}, {"method": "vdW-DF-cx", "program": "VASP 6.6.1", "values": {"formation energy": -2.298}, "volume_above_measured_percent": -0.4}, {"method": "vdW-DF2", "program": "VASP 6.6.1", "values": {"formation energy": -2.46}, "volume_above_measured_percent": 5.0}, {"method": "vdW-DF3-opt2", "program": "VASP 6.6.1", "values": {"formation energy": -2.368}, "volume_above_measured_percent": -2.5}], "meta-GGAs": [{"method": "LAK", "program": "VASP 6.6.1", "values": {"formation energy": -2.416}, "volume_above_measured_percent": -2.3}, {"method": "MS2", "program": "VASP 6.6.1", "values": {"formation energy": -2.272}, "volume_above_measured_percent": 2.9}, {"method": "revTPSS", "program": "VASP 6.6.1", "notes": ["In our tests this functional took one or more elements, which it isn't run on, to energies that seem too low by over 0.1 eV per atom. A compound could do the same."], "caution": "Some of these results are doubtful; see the notes after them.", "values": {"formation energy": -2.226}, "volume_above_measured_percent": 7.2}, {"method": "r²SCAN", "program": "our DFT code", "values": {"formation energy": -2.408, "cohesive energy": 5.72}, "volume_above_measured_percent": -2.1, "vCPU_hours": 0.89, "longest_run": "Our DFT code, r²SCAN relaxation (76 atoms, 10 k-points, 10 steps): 77 s on 16 vCPUs (Intel Xeon)"}, {"method": "r²SCAN", "program": "VASP 6.6.1", "values": {"formation energy": -2.405, "cohesive energy": 5.69}, "volume_above_measured_percent": -0.2}, {"method": "r²SCAN+D3", "program": "our DFT code", "values": {"formation energy": -2.427}, "volume_above_measured_percent": -4.2, "vCPU_hours": 0.85, "longest_run": "Our DFT code, r²SCAN+D3 single point with band energies (76 atoms, 10 k-points, bands at 43 k-points): 49 s on 16 vCPUs (AMD EPYC)"}, {"method": "r²SCAN+D4", "program": "our DFT code", "values": {"formation energy": -2.421}, "volume_above_measured_percent": -3.5, "vCPU_hours": 1.1, "longest_run": "Our DFT code, r²SCAN+D4 relaxation (76 atoms, 10 k-points, 9 steps): 83 s on 16 vCPUs (AMD EPYC)"}, {"method": "r²SCAN+rVV10", "program": "our DFT code", "caution": "Some of these results are doubtful; see the notes after them.", "values": {"formation energy": -2.435, "cohesive energy": 5.81}, "volume_above_measured_percent": -4.6, "vCPU_hours": 0.96, "longest_run": "Our DFT code, r²SCAN+rVV10 single point with band energies (76 atoms, 10 k-points, bands at 43 k-points): 88 s on 16 vCPUs (Intel Xeon)"}, {"method": "SCAN", "program": "VASP 6.6.1", "values": {"formation energy": -2.431}, "volume_above_measured_percent": -1.2}], "hybrid functionals": [{"method": "B3LYP", "program": "our DFT code", "caution": "Some of these results are doubtful; see the notes after them.", "values": {"formation energy": -2.461}, "volume_above_measured_percent": 8.7, "vCPU_hours": 3.9, "longest_run": "Our DFT code, B3LYP relaxation (76 atoms, 4 k-points, 10 steps): 3.1 min on 32 vCPUs (AMD EPYC)"}, {"method": "HSE06", "program": "our DFT code", "caution": "Some of these results are doubtful; see the notes after them.", "values": {"formation energy": -2.324}, "volume_above_measured_percent": 5.9, "vCPU_hours": 3.4, "longest_run": "Our DFT code, HSE06 relaxation (76 atoms, 4 k-points, 10 steps): 2.4 min on 32 vCPUs (AMD EPYC)"}, {"method": "HSE06+D3", "program": "our DFT code", "values": {"formation energy": -2.356}, "volume_above_measured_percent": -3.8, "vCPU_hours": 2.7, "longest_run": "Our DFT code, r²SCAN+rVV10 single point with band energies (76 atoms, 10 k-points, bands at 43 k-points): 2.3 min on 16 vCPUs (AMD EPYC)"}, {"method": "HSEsol", "program": "our DFT code", "caution": "Some of these results are doubtful; see the notes after them.", "values": {"formation energy": -2.369}, "volume_above_measured_percent": 1.9, "vCPU_hours": 40, "longest_run": "Our DFT code, HSEsol relaxation (76 atoms, 4 k-points, 20 steps): 66 min on 32 vCPUs (Intel Xeon)"}, {"method": "PBE0", "program": "our DFT code", "caution": "Some of these results are doubtful; see the notes after them.", "values": {"formation energy": -2.328}, "volume_above_measured_percent": 5.7, "vCPU_hours": 2.8, "longest_run": "Our DFT code, PBE0 relaxation (76 atoms, 4 k-points, 10 steps): 1.8 min on 32 vCPUs (AMD EPYC)"}, {"method": "r²SCAN0", "program": "our DFT code", "values": {"formation energy": -2.443}, "volume_above_measured_percent": -3.1, "vCPU_hours": 3.2, "longest_run": "Our DFT code, r²SCAN0 relaxation (76 atoms, 4 k-points, 6 steps): 2.3 min on 32 vCPUs (AMD EPYC)"}, {"method": "r²SCANh", "program": "our DFT code", "values": {"formation energy": -2.422}, "volume_above_measured_percent": -2.5, "vCPU_hours": 2.3, "longest_run": "Our DFT code, r²SCANh relaxation (76 atoms, 4 k-points, 5 steps): 83 s on 32 vCPUs (AMD EPYC)"}]}, "without_a_value": [{"methods": ["HSE06 in VASP"], "why": "It gave no result. It was stopped before it finished."}, {"methods": ["AM05 in VASP"], "why": "It ran, and gave no value of this that we count. Its report says: Elemental O couldn't be calculated in AM05, so there is no formation energy."}, {"methods": ["r²SCAN in ABINIT"], "why": "It gave no result. Our own script stopped ABINIT's run of band energies, because its log had been silent for 30 minutes. But ABINIT logs only the first k-point of such a run, so it was probably still working. That is listed as an error, though the stop was ours."}, {"methods": ["r²SCAN-L in VASP"], "why": "Our set-up doesn't run it."}, {"methods": ["OFR2 in VASP"], "why": "Our set-up doesn't run it."}], "notes_on_the_results": {"notes_on_several_methods": [{"methods": ["LDA", "BLYP", "PBE", "PBEsol", "revPBE", "RPBE", "revTPSS", "r²SCAN+rVV10", "B3LYP", "HSE06", "HSEsol", "PBE0"], "note": "Its relaxation moved far from the starting structure, so its bonding may differ from the real crystal's."}]}}